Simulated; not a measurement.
{"formula": "BaF2", "space_group": "Pnma", "property": "electronic permittivity and Born charges", "method": {"name": "HSE06 perturbation theory, with the ions held, on the structure from r²SCAN", "program": "dft", "known_error": "In our tests of HSE06 on 19 crystals without moments, the electronic permittivity was typically 2% from the measured one, and at worst 35% too low."}, "notes": ["The indices and the reflectance, at normal incidence, hold well below the gap and above the vibrations, and the polarisability is by Clausius and Mossotti's relation. A single permittivity is a mean over directions, and the single index and the reflectance follow from the mean electronic permittivity. The principal indices are listed lowest first, and the birefringence is their spread.", "Tensors have x along a and y in the plane of a and b, and a Born tensor is that of the atom at its site's listed position, with a row for each direction of the field. An element's sites are numbered in the structure's order.", "The structure's stability wasn't tested in HSE06.", "The remaining notes are on the crystal's structure and ground state.", "A real form can lie above another if it is made at high pressure or temperature. DFT can also misrank two forms, as r²SCAN puts rutile above anatase, and hcp Co above bcc.", "The gap of a halide in r²SCAN is typically 25 to 35% too narrow, by our tests."], "structure": {"cell": {"a": 6.692, "b": 4.042, "c": 7.929}, "sites": [["Ba", "4c", 0.2492, 0.25, 0.1161], ["F", "4c", 0.3578, 0.25, 0.4308], ["F", "4c", 0.4699, 0.25, 0.8305]], "relaxed_in": "r²SCAN", "starting_structure": "a calculated one from the Materials Project"}, "values": {"electronic_permittivity": 2.38, "refractive_index": 1.54, "principal_refractive_indices": [1.541, 1.542, 1.545], "birefringence": 0.004, "reflectance_below_the_gap": 0.046, "electronic_polarisability_Å3_per_formula_unit": 4.03, "electronic_permittivity_tensor": [[2.37, 0, 0], [0, 2.38, 0], [0, 0, 2.39]], "born_charges_e": [{"site": "Ba", "mean": 2.62, "tensor": [[2.57, 0, 0.09], [0, 2.61, 0], [0.11, 0, 2.68]]}, {"site": "F1", "mean": -1.32, "tensor": [[-1.26, 0, 0.08], [0, -1.27, 0], [0.08, 0, -1.45]]}, {"site": "F2", "mean": -1.3, "tensor": [[-1.31, 0, 0.01], [0, -1.34, 0], [-0.01, 0, -1.24]]}]}, "measured": ["Measured on BaF2 (Fm-3m): electronic permittivity 2.1.", "Measured on BaF2 (Fm-3m): electronic permittivity 2.09.", "Measured on BaF2 (Fm-3m): electronic permittivity 2.16.", "Measured: refractive index 1.518 (9-coordinated Ba, at 589 nm, mean over crystal directions if anisotropic)."], "ground_state": {"method": "r²SCAN", "program": "dft", "energy_above_hull_meV_per_atom": 20, "magnetic_order": "none"}, "notes_on_the_results": {"notes": ["The remaining notes are on the crystal's structure and ground state.", "The crystal lies 20 meV per atom above another structure of this formula, a measured one (COD 9009004) in space group Fm-3m."]}, "run_times": {"this_property": ["HSE06 single point (12 atoms, 12 k-points): 8 s on 16 vCPUs (AMD EPYC).", "HSE06 DFPT permittivity and Born charges with their ground state (12 atoms, 12 k-points, further k-points of its own for the field's response): 24 s on 16 vCPUs (AMD EPYC).", "Together these used 8.5 vCPU-minutes."]}}